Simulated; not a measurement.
{"formula": "LiPbWF8", "space_group": "I-4", "property": "magnetic ordering temperature, exchange couplings and magnons", "method": {"name": "r²SCAN+U (U = 3 eV on W) fit to collinear orders' energies, with a classical Monte Carlo", "program": "The DFT code and UppASD 6.0.2", "known_error": "On oxides and fluorides with a U it was mostly too low, and came within a quarter of the measured ordering temperature for 7 of 9 in our first test but only 1 of 11 in a second, where it gave 0.1 to 2 times the measured one, and it was far too high for a ferromagnetic iodide."}, "notes": ["These values belong to the calculated collinear order, which may well not be the real one, and another order would have others.", "The couplings are from the energies of collinear orders, with the relaxed crystal held. 6 runs were made, in cells of up to 22 atoms. The k-meshes have 32 to 40 points.", "The model leaves out anisotropy, which can hold a collinear order against a small gain.", "The Curie–Weiss temperature is much rougher than an ordering temperature, and can have the wrong sign where couplings compete.", "A coupling's neighbours are the number of such pairs that an atom of its first site has, on average.", "With the same couplings, quantum spins S would have mean-field and Curie–Weiss temperatures (S + 1)/S times as large as these classical ones.", "With a U the couplings and magnons may still be too strong. Classical spins order too low, which can hide that in the temperature.", "The values leave out spin–orbit coupling.", "The remaining notes are on the crystal's structure and ground state.", "The gap in r²SCAN+U may be too narrow, but a U on Mo or W can also open a gap in a crystal that is really a metal.", "The magnetic orders were compared without spin–orbit coupling, which is strong on W, and can change which is lowest.", "r²SCAN+U can choose the wrong magnetic order, or give one to a crystal that really has none.", "A U can give moments to a compound with one d electron that really has none, as it does the metal SrVO₃, and VO₂, whose ions really pair."], "caution": "Some of these results are doubtful; see the notes after them.", "values": {"curie_temperature_K": null, "mean_field_temperature_K": null, "curie_weiss_temperature_K": -0.09, "model_keeps_the_order": false, "magnon_bandwidth_meV": null, "mean_spins_with_what_they_induce_μB": {"W": 1.0}, "chief_couplings": [{"pair": "W–W", "distance_Å": 5.1, "neighbours": 4, "J_meV": 0.02}, {"pair": "W–W", "distance_Å": 6.75, "neighbours": 8, "J_meV": -0.02}, {"pair": "W–W", "distance_Å": 7.22, "neighbours": 4, "J_meV": 0.0}]}, "structure": {"cell": {"a": 5.104, "c": 11.41}, "sites": [["Li", "2a", 0, 0, 0], ["Pb", "2c", 0, 0.5, 0.25], ["W", "2b", 0, 0, 0.5], ["F", "8g", 0.132, 0.1955, 0.6375], ["F", "8g", 0.1906, 0.7124, 0.0607]], "relaxed_in": "r²SCAN+U (U = 3 eV on W)", "starting_structure": "a calculated one, made by putting other elements into a structure from the Materials Project or the Crystallography Open Database and relaxing it with the learned potential PET-OMat"}, "ground_state": {"method": "r²SCAN+U", "program": "dft", "energy_above_hull_meV_per_atom": 21, "magnetic_order": "ferromagnetic", "kind_of_order_is_decided_in_this_method": false}, "notes_on_the_results": {"notes": ["They are fitted to E = −Σ J e·e over pairs of unit vectors, so a positive J favours parallel spins. There are 3 couplings, out to 7.2 Å, which take in those of longer bonds. They have as many terms as there are energies, so nothing tests the fit. One of the orders lies 0.12 meV per spin below the calculated order.", "All of one atom's couplings add up to: W −0.02 meV.", "Cooled in UppASD, the model ends in another collinear order, 0.12 meV per spin below this order. In that state the W–W pairs at 6.75 Å that are parallel in this order have a mean cosine of −1.00.", "In a classical Monte Carlo (UppASD) the cooled state orders at 0.68 K, against 0.85 K in mean field. Since that state isn't the collinear order that was calculated, neither of its temperatures is given as a value.", "The remaining notes are on the crystal's structure and ground state.", "The magnetic order is undecided, since the lowest states are too close to rank with confidence.", "The gap depends on the order: in r²SCAN+U and on the same k-points, another state, with opposed spins and no net moment, has a gap that is 0.17 eV wider."]}, "run_times": {"this_property": ["r²SCAN+U single point, 2 runs (22 atoms, 40 k-points, spin-polarised): 18 to 19 s each on 16 vCPUs (Intel Xeon).", "r²SCAN+U single point, 4 runs (22 atoms, 32 k-points, spin-polarised): 27 to 47 s each on 4 vCPUs (Intel Xeon), summing to 2.2 min.", "UppASD, classical Heisenberg Monte Carlo temperature scan with the model's ground state (1 spin and 8 couplings per cell, supercells of some thousands of spins): 32 s on 16 vCPUs (AMD EPYC).", "Together these used 27 vCPU-minutes."]}}